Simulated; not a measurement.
{"formula": "Tl2SrTe2", "space_group": "R-3m", "property": "spin–orbit splittings at the band edges", "method": {"name": "r²SCAN with spin–orbit coupling", "program": "dft", "known_error": "In our tests on 11 semiconductors with no atom heavier than tellurium, r²SCAN's split-off energies were typically 5% under the measured ones (in Carrier and Wei, arXiv:cond-mat/0403409), while its gaps are usually too narrow, and its spin splittings have had only one test against measurement (Sakano et al., arXiv:1205.3005)."}, "notes": ["The bands, and so the gap, were made self-consistent with spin–orbit coupling, with no atom moved.", "The crystal has an inversion, which with time reversal keeps every level twofold, so no band's spins are split.", "Coordinates of k are in the reciprocal axes of the conventional cell.", "The remaining notes are on the crystal's structure and ground state.", "The gap in r²SCAN+rVV10 is typically 20 to 30% too narrow, by our tests.", "With spin–orbit coupling a gap in r²SCAN+rVV10 is usually too narrow, so it needn't be nearer the real one than the gap without."], "structure": {"cell": {"a": 4.721, "c": 27.992}, "sites": [["Tl", "6c", 0, 0, 0.2033], ["Sr", "3a", 0, 0, 0], ["Te", "6c", 0, 0, 0.402]], "relaxed_in": "r²SCAN+rVV10", "starting_structure": "a calculated one from the Alexandria database"}, "values": {"r²SCAN_gap_without_the_coupling_eV": 1.36, "r²SCAN_gap_with_the_coupling_eV": 1.15, "valence_top_at": "Γ", "conduction_bottom_at": "near k = (0.42, 0, 1.01)", "valence_spin_splitting_meV": 0, "valence_spin_splitting_coefficient_α_eV_Å": 0, "conduction_spin_splitting_meV": 0, "conduction_spin_splitting_coefficient_α_eV_Å": 0}, "ground_state": {"method": "r²SCAN+rVV10", "program": "dft", "energy_above_hull_meV_per_atom": 27, "magnetic_order": "none"}, "notes_on_the_results": {"notes": ["Without the coupling, the valence edge at Γ has three levels within 1.14 eV. With it, the second pair of levels there lies 962 meV lower than the first, and the third 1.59 eV lower. The closest fit to one threefold level has a split-off energy of 794 meV. That doesn't count as a value, since levels so far apart may be unrelated, and fit by chance.", "Without the coupling, the conduction edge isn't a threefold level that lies clear of the other bands, so it gets no split-off energy."]}, "run_times": {"this_property": ["r²SCAN single point, 2 runs (5 atoms): 4 s (50 k-points) and 5 s (256 k-points) on 4 vCPUs (AMD EPYC 9R45).", "r²SCAN single point with band energies, 2 runs (5 atoms, 50 k-points): 10 s (bands at 57 k-points) and 13 s (bands at 39 k-points) on 4 vCPUs (Intel Xeon).", "r²SCAN+SOC single point with band energies (5 atoms, 50 k-points, with a search for the band edges over many further k-points): 9 s on 16 vCPUs (AMD EPYC).", "Together these used 4.5 vCPU-minutes."]}}